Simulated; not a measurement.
{"formula": "SrMgGe", "space_group": "Pnma", "property": "Bader charges", "method": {"name": "r²SCAN, with Bader's analysis of the density", "program": "our DFT code", "known_error": "In our tests on over 100 crystals, our DFT code's and VASP's mean charges of an element differed by 0.01 e in the median, and by about 0.3 e at most, in perchlorates, where our DFT code's match a calculation with all the electrons."}, "notes": ["A Bader charge is not an oxidation state: in a salt it's usually smaller, and in an alloy it also counts how the atoms share the space.", "Our own script averages the atoms' charges, and gives any maximum of the density on a bond between two like atoms of a non-metal or metalloid to those atoms.", "The remaining notes are on the crystal's structure and ground state.", "A real form can lie above another if it is made at high pressure or temperature. DFT can also misrank two forms, as r²SCAN puts rutile above anatase, and hcp Co above bcc."], "caution": "The crystal's structure or ground state is in some doubt; see the notes after the results.", "structure": {"cell": {"a": 7.844, "b": 4.603, "c": 8.565}, "sites": [["Sr", "4c", 0.0151, 0.25, 0.1834], ["Mg", "4c", 0.1413, 0.25, 0.5629], ["Ge", "4c", 0.2804, 0.25, 0.8913]], "relaxed_in": "r²SCAN", "starting_structure": "a calculated one from the Materials Project"}, "values": {"mean_charges_e": {"Sr": 1.31, "Mg": 1.43, "Ge": -2.74}, "mean_basin_volumes_Å3": {"Sr": 20.9, "Mg": 8.6, "Ge": 47.9}}, "ground_state": {"method": "r²SCAN", "program": "our DFT code", "energy_above_hull_meV_per_atom": 11, "magnetic_order": "none"}, "notes_on_the_results": {"notes": ["The remaining notes are on the crystal's structure and ground state.", "The crystal lies 11 meV per atom above another structure of this formula, one built by analogy with a form of BaMgGe, in space group P4/nmm.", "In r²SCAN, a gap as narrow as this crystal's is often half the real one, or less."]}, "run_times": {"this_property": ["Our DFT code, r²SCAN single point with Bader charges (12 atoms, 128 k-points): 13 s on 4 vCPUs (AMD EPYC)."]}}